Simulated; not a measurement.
{"formula": "Na2CaVO(PO4)2", "space_group": "Pnma", "property": "effective masses", "method": {"name": "r²SCAN+U without spin–orbit coupling or phonons, as the bare bands' conductivity masses, averaged over each edge's carriers at 300 K", "program": "The DFT code and BoltzTraP2 26.3.1"}, "notes": ["A carrier's mass is the harmonic mean over directions.", "The distance to the next band is the least at one k-point, among the states within 0.1 eV of the edge.", "A density-of-states mass is that of one band with both spins which would hold as many carriers.", "The moments are held in their order, which a real crystal may have lost at 300 K. Another order, even of nearly the same energy, can halve or double a heavy mass.", "Values are capped at 50 mₑ. A heavier mass is only rough, and the interpolation's noise can make it far too light.", "These masses can depend strongly on the U, and with the same U two codes differed by a quarter in one of our tests. Real carriers in such a crystal may hop as small polarons, which are left out.", "Coordinates of k are in the reciprocal axes of the conventional cell.", "The remaining notes are on the crystal's structure and ground state.", "r²SCAN+U can choose the wrong magnetic order, or give one to a crystal that really has none.", "A U can give moments to a compound with one d electron that really has none, as it does the metal SrVO₃, and VO₂, whose ions really pair."], "caution": "Some of these results are doubtful; see the notes after them.", "structure": {"cell": {"a": 10.51, "b": 6.565, "c": 10.047}, "sites": [["Na", "8d", 0.2134, 0.003, 0.1343], ["Ca", "4c", 0.0603, 0.25, 0.4109], ["V", "4c", 0.0329, 0.25, 0.8068], ["P", "4c", 0.321, 0.25, 0.9181], ["P", "4c", 0.4098, 0.25, 0.3639], ["O", "4c", 0.1105, 0.25, 0.6682], ["O", "4c", 0.1746, 0.25, 0.9359], ["O", "4c", 0.2745, 0.25, 0.3056], ["O", "4c", 0.3559, 0.25, 0.7697], ["O", "4c", 0.4073, 0.25, 0.5162], ["O", "8d", 0.0122, 0.5646, 0.8088], ["O", "8d", 0.124, 0.564, 0.4883]], "relaxed_in": "r²SCAN+U (U = 1 eV on V)", "starting_structure": "a measured one from the Crystallography Open Database"}, "values": {"electron_mass_mₑ": 15, "electron_masses_by_direction_mₑ": {"along b": 5.9, "along c": 46, "along a": "over 50"}, "electron_density_of_states_mass_mₑ": 14, "effective_density_of_conduction_states_at_300_K_per_cm3": 1.3e+21, "conduction_bottom_at": "near k = (0, 0.44, 0.43)", "distance_to_the_next_conduction_band_of_its_spin_eV": 0.0, "distance_to_the_conduction_bottom_of_the_other_spin_eV": 0.77, "hole_mass_mₑ": 23, "hole_masses_by_direction_mₑ": {"along b": 11, "along a": 31, "along c": "over 50"}, "hole_density_of_states_mass_mₑ": 11, "effective_density_of_valence_states_at_300_K_per_cm3": 9.4e+20, "valence_top_at": "near k = (0.33, 0, 0.11)", "distance_to_the_next_valence_band_of_its_spin_eV": 0.0, "distance_to_the_valence_top_of_the_other_spin_eV": 1.09}, "ground_state": {"method": "r²SCAN+U", "program": "dft", "energy_above_hull_meV_per_atom": 0, "magnetic_order": "ferromagnetic", "kind_of_order_is_decided_in_this_method": false}, "notes_on_the_results": {"notes": ["Electrons, whose edge lies at a point near k = (0, 0.44, 0.43): 5.87 mₑ along b, 45.5 along c and 270 along a, with a harmonic mean of 15.3. Their density-of-states mass, that of one band with both spins which would hold as many carriers as all their valleys do, is 14.0 mₑ. At the edge's own wavevector, the next band of its spin lies 0.01 eV higher. Among the states within 0.1 eV of the edge, that vertical distance falls to zero. The other spin's edge lies about 0.77 eV higher.", "Holes, whose edge lies at a point near k = (0.33, 0, 0.11): 11.1 mₑ along b, 30.9 along a and 110 along c, with a harmonic mean of 22.8. Their density-of-states mass, that of one band with both spins which would hold as many carriers as all their valleys do, is 11.2 mₑ. At the edge's own wavevector, the next band of its spin lies 0.02 eV lower. Among the states within 0.1 eV of the edge, that vertical distance falls to zero. The other spin's edge lies about 1.09 eV lower.", "HSE06 puts the conduction bottom at zone-boundary point k = (0, 0.5, 0.5), so the electrons' masses may differ from these.", "HSE06 puts the valence top at zone-boundary point k = (0.5, 0, 0.5), so the holes' masses may differ from these.", "The gap of these bands, 2.35 eV, is well under HSE06's, 4.05, but HSE06 can overstate the gaps of such compounds, so either may be the nearer.", "The remaining notes are on the crystal's structure and ground state.", "The magnetic order is undecided, since the lowest states are too close to rank with confidence."], "on_the_method": {"known_error": "We have no test on magnets or on bands as narrow as its electrons' and holes', whose masses depend strongly on the functional and the U, and whose real carriers often hop as small polarons."}}, "run_times": {"this_property": ["r²SCAN+U single point with band energies, 7 runs (60 atoms, 54 k-points, spin-polarised): from 44 s (bands at 2 k-points) to 4.2 min (bands at 160 k-points) on 16 vCPUs (AMD EPYC), summing to 20 min.", "BoltzTraP2, band interpolation and Boltzmann transport (60 atoms, 12 bands, 115 irreducible k-points): 3 s on 4 vCPUs (AMD EPYC).", "Together these used 5.4 vCPU-hours."]}}